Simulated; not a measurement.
{"material": "amorphous B₆₂Si₂₂Zn₁₆ oxide", "family": "silicate glasses and oxynitrides", "design": {"base": "B", "second": "Zn", "second_percent": 16, "third": "Si", "third_percent": 22, "fourth": null, "fourth_percent": 0, "nitrogen": 0}, "nominal_atomic_percent": {"B": 24.51, "O": 60.47, "Si": 8.7, "Zn": 6.32}, "method": "One cell of this glass, which learned potentials quenched from the melt and DFT then relaxed. One cell's values scatter about the glass's. Springs kept the hot anions from pairing. So fast a quench leaves more disorder than a real glass has, and the composition may really crystallise or unmix. VASP then calculated the cells in r²SCAN+rVV10 at one k-point, without spin. A cell counts as relaxed if no force is over 0.15 eV/Å. A learned potential proposes how the ions follow a strain or a field, and directions in which it slides are pinned. That can leave one cell's modulus a fifth too high. The moduli are Voigt's averages, an upper bound. Neighbours are counted within 1.32 times the cation's usual distance to its three nearest anions, and their means are over the cations. The mean bond length averages each kind of bond's median. The formation energy is from the elements' crystals and molecules, whose runs had their own cutoff and k-meshes, with no correction. The electrons' responses are plain r²SCAN's. The spectrum is of independent electrons on a finer mesh, with the empty bands raised by HSE06's shift. Tauc's line is fitted where α is 30,000 to 200,000 per cm, and no gap is given where it ends well below the cells' lowest transitions. The index is at 633 nm, from ε∞ in a finite field, with that spectrum's dispersion.", "check_against_measurements": {"summary": "Against measurements on dense films and bulk glasses of oxides and oxynitrides, this method's mean error, and its root-mean-square error in a change, were: density 1% low and 5% (45 cases); Young's modulus 18% low and 21% (29 cases); index 1% high and 3% (34 cases); dielectric constant κ 3% low and 37% (76 cases); Tauc gap 13% low and 23% (31 cases, and 1 with no value). Over amorphous materials of all sorts, they were 1% high and 2% for 50 bond lengths, and 1% high and 13% for 53 coordination numbers. No formation energy or thermal conductivity was compared.", "properties": {"density": {"bar": "met", "least_change_taken_as_resolved": "12%"}, "Young's modulus": {"bar": "missed, with an error in a change of 21% (23% among films), against a bar of 11% and 64% for predicting no change", "least_change_taken_as_resolved": "26%"}, "refractive index": {"bar": "missed, with an error in a change of 4.1% among films, against a bar of 3.5% and 19% for predicting no change", "least_change_taken_as_resolved": "7%"}, "dielectric constant κ": {"bar": "missed, with an error in a change of 37% (45% among films), against a bar of 15% and 90% for predicting no change", "least_change_taken_as_resolved": "57%"}, "Tauc gap": {"bar": "missed, with an error in a change of 23%, against a bar of 9% and 39% for predicting no change", "least_change_taken_as_resolved": "26%"}, "mean bond length": {"bar": "missed, with an error in a change of 2.7% among films, against a bar of 2% and 22% for predicting no change", "least_change_taken_as_resolved": "4%"}, "mean coordination number": {"bar": "missed, with an error in a change of 13% (15% among films), against a bar of 10% and 69% for predicting no change", "least_change_taken_as_resolved": "17%"}}}, "atoms_in_the_cell": {"B": 24, "O": 60, "Si": 9, "Zn": 6}, "density_g_per_cm3": 2.385, "youngs_modulus_gpa": 40.04, "mean_coordination": 3.436, "mean_bond_length_angstrom": 1.546, "formation_energy_ev_per_atom": -2.502, "static_dielectric_constant": 4.508, "refractive_index": 1.514, "tauc_gap_ev": 6.458, "bulk_modulus_gpa": 21.048, "shear_modulus_gpa": 16.924, "electronic_dielectric_constant": 2.264, "hse06_gap_between_levels_at_gamma_ev": 6.147, "failures": [], "structure_from_the_learned_potential": {"cubic_cell_side_angstrom": 11.014, "positions_angstrom": {"B": [[10.889, 10.969, 10.133], [7.771, 6.154, 5.424], [0.2, 1.024, 7.89], [5.886, 7.402, 10.25], [7.385, 4.522, 4.228], [8.465, 5.28, 10.424], [1.728, 7.298, 10.373], [5.53, 3.785, 9.23], [8.421, 0.023, 10.184], [1.906, 3.904, 4.365], [6.265, 3.497, 2.303], [6.278, 5.379, 0.678], [3.838, 10.062, 8.151], [7.607, 10.52, 3.354], [7.632, 8.437, 4.599], [3.094, 4.714, 2.279], [2.662, 5.973, 5.474], [1.91, 8.407, 8.15], [6.541, 1.482, 10.119], [1.604, 8.208, 5.74], [3.61, 10.741, 4.401], [9.063, 1.623, 3.444], [3.681, 3.712, 10.897], [10.272, 0.892, 5.375]], "O": [[6.377, 7.074, 9.033], [3.944, 2.856, 7.544], [1.237, 8.674, 6.967], [0.209, 4.075, 9.773], [2.409, 3.1, 5.504], [2.716, 3.752, 3.16], [2.263, 0.011, 4.558], [1.701, 5.285, 4.807], [5.633, 6.503, 0.257], [10.679, 1.046, 6.646], [5.929, 4.84, 1.898], [1.928, 4.473, 7.84], [5.618, 8.699, 10.589], [3.305, 2.415, 10.73], [5.695, 0.42, 10.512], [10.71, 10.975, 4.517], [6.254, 8.468, 4.723], [6.358, 10.287, 2.836], [5.244, 7.848, 2.456], [3.203, 0.221, 7.842], [5.802, 2.456, 1.671], [7.105, 3.477, 3.423], [8.205, 0.682, 3.026], [8.26, 9.565, 4.099], [7.664, 10.03, 9.637], [4.521, 4.333, 9.98], [0.93, 10.119, 2.387], [8.484, 5.554, 9.1], [3.921, 9.548, 3.795], [10.386, 3.931, 7.192], [6.007, 2.539, 9.518], [3.169, 0.051, 1.408], [0.367, 4.155, 1.413], [0.991, 2.095, 8.314], [9.359, 1.812, 4.84], [6.552, 5.573, 4.572], [8.529, 4.833, 4.929], [9.661, 10.812, 10.704], [1.294, 7.645, 9.087], [2.634, 7.309, 5.674], [7.498, 6.216, 6.774], [2.741, 7.928, 10.944], [6.149, 4.528, 8.273], [3.409, 5.981, 2.711], [8.332, 7.317, 4.869], [4.569, 0.516, 4.892], [5.222, 10.069, 8.341], [1.085, 1.672, 1.908], [3.273, 4.472, 0.931], [10.91, 0.029, 8.748], [9.678, 2.426, 2.539], [1.017, 0.015, 10.856], [7.299, 4.811, 11.011], [3.186, 8.888, 8.327], [3.708, 5.281, 6.107], [9.531, 5.448, 0.213], [0.535, 3.393, 3.984], [1.031, 6.289, 0.01], [7.893, 1.298, 10.237], [1.016, 8.663, 4.598]], "Si": [[1.592, 0.215, 1.378], [6.03, 10.002, 9.73], [0.075, 5.012, 0.068], [3.034, 3.947, 6.763], [0.223, 2.916, 2.428], [0.532, 3.735, 8.228], [7.109, 5.824, 8.253], [5.424, 9.09, 3.449], [0.996, 10.155, 4.001]], "Zn": [[3.682, 7.428, 1.389], [3.869, 1.402, 6.307], [5.166, 6.172, 3.447], [10.151, 3.787, 5.361], [4.434, 1.325, 1.149], [2.977, 1.726, 9.016]]}}, "structure_relaxed_by_dft": {"cubic_cell_side_angstrom": 10.908, "positions_angstrom": {"B": [[10.848, 10.821, 9.975], [7.74, 6.123, 5.373], [0.228, 1.043, 7.757], [5.796, 7.342, 10.174], [7.329, 4.457, 4.237], [8.394, 5.231, 10.353], [1.688, 7.331, 10.335], [5.488, 3.742, 9.085], [8.398, 10.894, 10.09], [1.917, 3.766, 4.354], [6.227, 3.43, 2.297], [6.18, 5.323, 0.695], [3.792, 9.948, 8.033], [7.471, 10.464, 3.265], [7.566, 8.389, 4.524], [3.07, 4.628, 2.291], [2.607, 5.89, 5.401], [1.829, 8.358, 8.076], [6.548, 1.491, 10.035], [1.492, 8.122, 5.673], [3.505, 10.631, 4.325], [8.898, 1.673, 3.379], [3.662, 3.642, 10.806], [10.136, 0.923, 5.268]], "O": [[6.329, 7.025, 8.972], [3.998, 2.841, 7.521], [1.142, 8.605, 6.898], [0.26, 4.07, 9.732], [2.445, 3.012, 5.526], [2.747, 3.632, 3.164], [2.154, 0.003, 4.469], [1.648, 5.144, 4.788], [5.506, 6.432, 0.272], [10.639, 1.097, 6.504], [5.862, 4.774, 1.922], [1.968, 4.483, 7.797], [5.539, 8.643, 10.51], [3.291, 2.341, 10.655], [5.662, 0.438, 10.397], [10.516, 10.892, 4.39], [6.193, 8.432, 4.73], [6.207, 10.208, 2.784], [5.212, 7.735, 2.469], [3.145, 0.21, 7.719], [5.809, 2.403, 1.612], [7.04, 3.401, 3.441], [8.037, 0.743, 2.945], [8.164, 9.511, 3.98], [7.616, 9.914, 9.517], [4.493, 4.262, 9.881], [0.865, 9.968, 2.289], [8.427, 5.479, 9.024], [3.815, 9.387, 3.815], [10.309, 3.947, 7.155], [6.081, 2.554, 9.4], [3.167, 10.897, 1.455], [0.421, 4.153, 1.467], [1.013, 2.103, 8.235], [9.193, 1.841, 4.779], [6.491, 5.499, 4.587], [8.493, 4.796, 4.892], [9.644, 10.635, 10.583], [1.202, 7.667, 9.063], [2.515, 7.213, 5.621], [7.498, 6.24, 6.721], [2.699, 7.982, 10.897], [6.07, 4.529, 8.128], [3.33, 5.903, 2.741], [8.276, 7.266, 4.753], [4.468, 0.542, 4.757], [5.177, 9.966, 8.23], [1.05, 1.617, 1.809], [3.26, 4.416, 0.941], [10.818, 0.032, 8.592], [9.557, 2.455, 2.482], [1.11, 10.881, 10.656], [7.216, 4.784, 0.02], [3.137, 8.776, 8.202], [3.714, 5.238, 5.989], [9.447, 5.415, 0.263], [0.568, 3.218, 3.978], [1.042, 6.293, 0.086], [7.893, 1.265, 10.191], [0.891, 8.558, 4.531]], "Si": [[1.597, 0.159, 1.317], [5.984, 9.912, 9.62], [0.104, 5.009, 0.13], [3.085, 3.933, 6.747], [0.228, 2.853, 2.393], [0.568, 3.745, 8.184], [7.066, 5.795, 8.17], [5.329, 8.994, 3.448], [0.893, 10.037, 3.903]], "Zn": [[3.635, 7.332, 1.4], [3.767, 1.41, 6.197], [5.096, 6.084, 3.48], [10.099, 3.763, 5.329], [4.454, 1.23, 1.169], [2.961, 1.673, 8.945]]}}, "run_times": ["melt and quench on the learned potential PET-MAD-S 1.6 (with VASP's single points, to correct its pressure), 6 runs (96 to 99 atoms): 7,141 to 9,021 s each on 4 vCPUs (AMD EPYC).", "r²SCAN+rVV10 relaxation in VASP, 6 runs (96 to 99 atoms): 700 to 3,146 s each on 16 vCPUs (AMD EPYC, Intel Xeon).", "r²SCAN response to a field in VASP, 4 runs (96 to 99 atoms): 812 to 2,421 s each on 16 vCPUs (AMD EPYC, Intel Xeon).", "r²SCAN+rVV10 force constants in VASP, 4 runs (96 to 99 atoms): 935 to 1,697 s each on 16 vCPUs (AMD EPYC).", "r²SCAN+rVV10 elastic constants in VASP, 6 runs (96 to 99 atoms): 1,336 to 2,747 s each on 16 vCPUs (AMD EPYC, Intel Xeon).", "HSE06 levels in VASP, 4 runs (96 to 99 atoms): 161 to 265 s each on 16 vCPUs (AMD EPYC).", "r²SCAN optical spectrum in VASP, 4 runs (96 to 99 atoms): 390 to 1,225 s each on 16 vCPUs (AMD EPYC, Intel Xeon).", "r²SCAN response to a field in VASP (again, by damped steps, as the Born charges had missed their sum rule), 2 runs (96 to 99 atoms): 724 to 2,325 s each on 16 vCPUs (AMD EPYC, Intel Xeon)."]}